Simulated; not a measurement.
{"formula": "Cs3Bi(PO4)2", "space_group": "P-3m1", "property": "effective masses", "method": {"name": "r²SCAN without spin–orbit coupling or phonons, as the bare bands' conductivity masses, averaged over each edge's carriers at 300 K", "program": "The DFT code and BoltzTraP2 26.3.1"}, "notes": ["A carrier's mass is the harmonic mean over directions.", "The distance to the next band is the least at one k-point, among the states within 0.1 eV of the edge.", "Spin–orbit coupling on its heavy atoms can change the masses markedly.", "The remaining notes are on the crystal's structure and ground state.", "With spin–orbit coupling a gap in r²SCAN is usually too narrow, so it needn't be nearer the real one than the gap without."], "caution": "Some of these results are doubtful; see the notes after them.", "structure": {"cell": {"a": 5.862, "c": 8.64}, "sites": [["Cs", "1a", 0, 0, 0], ["Cs", "2d", "1/3", "2/3", 0.2316], ["Bi", "1b", 0, 0, 0.5], ["P", "2d", "1/3", "2/3", 0.7167], ["O", "2d", "1/3", "2/3", 0.893], ["O", "6i", 0.1888, 0.8112, 0.6571]], "relaxed_in": "r²SCAN", "starting_structure": "a calculated one, made by putting other elements into a structure from the Materials Project or the Crystallography Open Database and relaxing it with the learned potential PET-OMat"}, "values": {"electron_mass_mₑ": 0.61, "electron_masses_by_direction_mₑ": {"in the ab plane": 0.49, "along c": 1.3}, "electron_density_of_states_mass_mₑ": 0.65, "effective_density_of_conduction_states_at_300_K_per_cm3": 1.3e+19, "conduction_bottom_at": "A", "distance_to_the_next_conduction_band_eV": 0.97, "hole_mass_mₑ": 3.1, "hole_masses_by_direction_mₑ": {"in the ab plane": 2.9, "along c": 3.6}, "hole_density_of_states_mass_mₑ": 4.7, "effective_density_of_valence_states_at_300_K_per_cm3": 2.6e+20, "valence_top_at": "H", "distance_to_the_next_valence_band_eV": 0.0}, "ground_state": {"method": "r²SCAN", "program": "dft", "energy_above_hull_meV_per_atom": 17, "magnetic_order": "none"}, "notes_on_the_results": {"notes": ["The remaining notes are on the crystal's structure and ground state.", "The crystal lies 17 meV per atom above another structure of this formula, one built by analogy with a form of Cs₃GdP₂O₈, in space group P2_1.", "Without spin–orbit coupling, a wide gap in r²SCAN of an oxide of Bi is typically within about 10% of the measured edge of absorption."], "on_the_method": {"known_error": "We have no test on bands as narrow as its holes', whose masses depend strongly on the functional, and whose real carriers often hop as small polarons."}}, "run_times": {"this_property": ["r²SCAN single point with band energies (14 atoms, 36 k-points, bands at 31 k-points): 9 s on 4 vCPUs (AMD EPYC).", "r²SCAN single point with band energies, 4 runs (14 atoms, 36 k-points): from 5 s (bands at 74 k-points) to 15 s (bands at 201 k-points) on 16 vCPUs (AMD EPYC), summing to 39 s.", "BoltzTraP2, band interpolation and Boltzmann transport (14 atoms, 6 bands, 266 irreducible k-points): 5 s on 4 vCPUs (Intel Xeon).", "Together these used 11 vCPU-minutes."]}}